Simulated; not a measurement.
{"formula": "Rb(H2S)(SH)", "space_group": "P-1", "property": "refractive index and optical absorption", "method": {"name": "r²SCAN+rVV10 by independent particles, moved to HSE06's gap, without excitons, local fields, phonons or spin–orbit coupling", "program": "dft", "known_error": "In our tests on 54 crystals with direct gaps over 1.2 eV, it missed the refractive index measured below the gap by 3% on average, while Abbe numbers were about a quarter too high, and absorption near the edge was often only half the measured."}, "notes": ["The remaining notes are on the crystal's structure and ground state.", "The gap in r²SCAN+rVV10 is typically 20 to 30% too narrow, by our tests."], "caution": "The crystal's structure or ground state is in some doubt; see the notes after the results.", "values": {"refractive_index_at_long_wavelengths": 1.8, "electronic_permittivity": 3.24, "refractive_index_at_589_nm": 1.85, "refractive_index_at_589_nm_by_polarisation": {"at 33° from b": 1.74, "at 7° from c": 1.82, "at 44° from a": 1.97}, "birefringence_at_long_wavelengths": 0.198, "birefringence_at_589_nm": 0.229, "abbe_number": 25, "onset_of_direct_absorption_at_1_per_μm_eV": 4.97, "onset_above_band_gap_eV": 0.24, "onset_of_direct_absorption_at_10_per_μm_eV": 5.14, "direct_absorption_at_589_nm_per_μm": 0, "efficiency_of_an_ideal_solar_cell_0.5_μm_thick_by_direct_absorption_percent": 0.0}, "structure": {"cell": {"a": 5.272, "b": 7.45, "c": 6.89, "alpha": 114.01, "beta": 100.53, "gamma": 105.07}, "sites": [["Rb", "2i", 0.2375, 0.1335, 0.341], ["H", "2i", 0.1519, 0.5816, 0.8375], ["H", "2i", 0.2094, 0.6353, 0.192], ["H", "2i", 0.3543, 0.3345, 0.9012], ["S", "2i", 0.0928, 0.5771, 0.3293], ["S", "2i", 0.4357, 0.1802, 0.9098]], "relaxed_in": "r²SCAN+rVV10", "starting_structure": "a calculated one from the Alexandria database"}, "ground_state": {"method": "r²SCAN+rVV10", "program": "dft", "energy_above_hull_meV_per_atom": 12, "magnetic_order": "none"}, "notes_on_the_results": {"notes": ["Every transition is moved up by 0.62 eV, which makes the least direct gap 4.77 eV, as in HSE06. The band gap in HSE06 is 4.74 eV, and without phonons nothing is absorbed between the two.", "The transition across r²SCAN+rVV10's least direct gap, at Γ, is forbidden or nearly so: its Kane energy 2|p|²/m is under 0.01 eV. The first transition at that point whose mean Kane energy is 1 eV or more lies 0.15 eV higher.", "Some polarisation reaches 1 per μm at 4.93 eV, and at 5.25 eV all of them do, a spread of 0.32 eV. The first polarisation lies at 35° from a and the last at 24° from b, 85° apart.", "Up to 12 eV, the mean ε₂, smoothed by 0.1 eV, has peaks of 4.1 at 6.9 eV, 3.9 at 8.6 eV and 2.9 at 10.9 eV.", "The onsets share the error of HSE06's gap. In our tests on crystals other than halides to which it gave 4 to 6 eV, HSE06 missed 14 measured band gaps by 0.4 eV on average, nearly always too narrow, and 28 edges of absorption by as much, either way.", "The remaining notes are on the crystal's structure and ground state.", "The crystal's strongest bonds, judged by their lengths, formed layers before its relaxation, and now form a three-dimensional network."]}, "run_times": {"this_property": ["HSE06 single point with band energies (12 atoms, 36 k-points, bands at 11 k-points): 10 s on 16 vCPUs (AMD EPYC).", "r²SCAN+rVV10 single point with independent-particle optics (12 atoms, 80 k-points, 40-point k-mesh for the optics, 69 bands, k·p interpolation between the k-points): 15 s on 16 vCPUs (AMD EPYC).", "r²SCAN+rVV10 single point with independent-particle optics (12 atoms, 80 k-points, 1 k-point for the optics, 25 empty bands): 9 s on 16 vCPUs (AMD EPYC).", "Together these used 9.1 vCPU-minutes."]}}